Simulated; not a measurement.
{"formula": "TmNi2B2C", "space_group": "I4/mmm", "property": "sound speeds, the Debye temperature, and rough estimates of the thermal conductivity", "method": {"name": "Christoffel's equation for sound, starting from the crystal as relaxed in r²SCAN+D4", "program": "dft", "run_in": "r²SCAN+D4", "by_quantity": ["Debye temperature, longitudinal speed of sound, transverse speed of sound: r²SCAN+D4, from the elastic constants"], "in_general": "The elastic constants, from strained cells in the ground state's own method, give the speeds and the Debye temperature. Cahill's model gives the conductivity of a glass, and Slack's formula a rough one for the crystal, with no scattering calculated and the anharmonicity guessed from Poisson's ratio. In our test on 51 measured crystals, with r²SCAN's elastic constants, Slack's was typically off by a factor of 2.6, either way. The ground state's own program gives the stresses. Our own scripts fit the elastic constants to them, and apply the published formulas.", "caveats": ["Our PAW files hold the 4f electrons of Tm in the core, as those of a trivalent ion, so its 4f moments and levels are left out unless a method treats that shell by name."]}, "structure": {"cell": {"a": 3.453, "c": 10.466}, "sites": [["Tm", "2a", 0, 0, 0], ["Ni", "4d", 0, 0.5, 0.25], ["B", "4e", 0, 0, 0.3581], ["C", "2b", 0, 0, 0.5]], "relaxed_in": "r²SCAN+D4", "starting_structure": "a calculated one from the Materials Project"}, "values": {"longitudinal_sound_speed_of_a_polycrystal_in_km/s": 6.13, "shear_sound_speed_of_a_polycrystal_in_km/s": 3.16, "Debye_mean_of_the_sound_speeds_in_km/s": 3.5, "highest_sound_speed_in_any_direction_in_km/s": 6.86, "lowest_sound_speed_in_any_direction_in_km/s": 2.76, "acoustic_impedance_of_a_polycrystal_in_MRayl": 52.2, "Debye_temperature_from_the_elastic_constants_in_K": 477, "least_lattice_thermal_conductivity_at_300_K_by_Cahill's_model_in_W/(m_K)": 1.21, "lattice_thermal_conductivity_at_300_K_by_Slack's_formula_in_W/(m_K)": null}, "notes_on_the_results": {"notes": ["Sound, from the elastic constants by the DFT code's r²SCAN+D4: in a polycrystal 6.13 km/s lengthwise and 3.16 in shear, from a bulk modulus of 207 GPa, a shear modulus of 85.2 GPa and a density of 8.52 g/cm³. Its acoustic impedance is 52.2 MRayl.", "The three waves' speeds in km/s are 6.07, 4.31 and 2.76 along a; 6.11, 2.76 and 2.76 along c. Over all directions they range from 2.76 to 6.86.", "Debye temperature: 477 K, from a mean speed of 3.50 km/s, which is over the single crystal's directions and weights the slowest waves most.", "Cahill's model gives 1.21 W/(m K) at 300 K for the conductivity that its lattice would have as a glass, which is roughly the least that it could have.", "In r²SCAN+D4 it is a metal, whose electrons carry and scatter heat, so Slack's estimate is left out.", "A scan of these strained cells with the program dftd4 found no sharp step in D4."]}, "run_times": {"this_calculation": ["r²SCAN+D4 relaxation in a fixed cell for the elastic constants, 5 runs (6 atoms, 20×20×20 k-mesh): from 16 s (3 steps) to 2.6 min (4 steps) on 16 vCPUs, summing to 6.0 min.", "dftd4, D4 dispersion coefficients under strain (6 atoms): 1 s on 4 vCPUs (AMD EPYC).", "Together these used 97 vCPU-minutes."]}}